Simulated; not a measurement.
{"formula": "Y2Rh4GaSi3", "space_group": "P-4m2", "property": "orbital make-up of the electronic states", "method": {"name": "r²SCAN, with Löwdin's projections of the states", "program": "our DFT code", "known_error": "In our tests on 61 crystals, our DFT code and VASP agreed within 0.05 eV on a centre and 1 point on a share nine times in ten, but another choice of orbitals often changes a share by 10 to 60% of itself, and typically moves a centre by 0.1 eV, or by 0.3 for an early metal's d and 0.7 for a metal's p."}, "notes": ["Our DFT code projects the states on free atoms' orbitals, made orthogonal by Löwdin's method, and our own script averages over energy, so counts and shares are approximate.", "A shell's centre is the mean energy of the middle 80% of its filled states, over all its element's atoms, and its marks are the means around their 10% and 90% points. Its count includes its share of the bonds, so a formally empty shell has one too.", "Energies are from the Fermi level, and states are counted down to −12 eV, or −17 for Y 4d, Ga 4s, Ga 4p and Si 3p. A shell may have gaps between its marks, so its centre is a mean and needn't be a level. Weight in a distant band can pull a mark far out, and the centre too.", "Densities of states are of both spins, and are converged to about 5%, except beside narrow peaks and in dips. Those at the Fermi level are averaged over about 0.1 eV, so beside a steep edge they take in its tail.", "The rest of the states lies in shells that aren't named, such as most elements' outer s, or in no orbital, as between the atoms. Most metals' empty p shells aren't projected on, so their neighbours' counts and shares take in part of that weight.", "The d shell of Y is wide enough to take in part of the neighbours' states, so its weight in the filled states and at the Fermi level can be too high."], "values": {"filled_shells": {"Y 4d": {"electrons_per_atom": 2.0, "centre_eV": -2.8, "lower_mark_eV": -7.5, "upper_mark_eV": -0.3}, "Rh 4d": {"electrons_per_atom": 8.4, "centre_eV": -3.19, "lower_mark_eV": -5.3, "upper_mark_eV": -1.5}, "Ga 4s": {"electrons_per_atom": 1.1, "centre_eV": -7.27, "lower_mark_eV": -9.9, "upper_mark_eV": -2.8}, "Ga 4p": {"electrons_per_atom": 2.1, "centre_eV": -3.64, "lower_mark_eV": -8.2, "upper_mark_eV": -0.5}, "Si 3p": {"electrons_per_atom": 2.8, "centre_eV": -3.81, "lower_mark_eV": -5.9, "upper_mark_eV": -0.8}}, "states_at_the_fermi_level_per_eV_per_atom": 0.57, "mean_states_per_eV_per_atom_in_ranges_from_the_fermi_level": {"−1.5 to 0 eV": 0.46, "−0.3 to 0 eV": 0.54, "0 to 0.3 eV": 0.53, "0 to 1.5 eV": 0.46}, "shares_at_the_fermi_level_percent": {"Rh 4d": 31, "Y 4d": 28, "Si 3p": 21, "Ga 4p": 8, "Ga 4s": 1, "the rest": 10}, "states_at_the_fermi_level_per_eV_per_atom_of_its_element": {"Y 4d": 0.81, "Rh 4d": 0.44, "Ga 4s": 0.039, "Ga 4p": 0.46, "Si 3p": 0.4}}, "structure": {"cell": {"a": 4.116, "c": 9.829}, "sites": [["Y", "2g", 0, 0.5, 0.2527], ["Rh", "1a", 0, 0, 0], ["Rh", "1b", 0.5, 0.5, 0], ["Rh", "2g", 0, 0.5, 0.6357], ["Ga", "1c", 0.5, 0.5, 0.5], ["Si", "1d", 0, 0, 0.5], ["Si", "2g", 0, 0.5, 0.8728]], "relaxed_in": "r²SCAN", "starting_structure": "a calculated one from the Alexandria database"}, "ground_state": {"method": "r²SCAN", "program": "our DFT code", "energy_above_hull_meV_per_atom": 42, "magnetic_order": "none"}, "notes_on_the_results": {"notes": ["Within 1.5 eV of the Fermi level the density of states, per eV and atom and averaged over about 0.1 eV, is highest (0.59) at +0.80 eV. Within 1.5 eV of the Fermi level it is lowest (0.28) at +1.45 eV."]}, "run_times": {"this_property": ["Our DFT code, r²SCAN single point with density of states (10 atoms, 324 k-points, 1,792-point k-mesh for the density of states): 30 s on 16 vCPUs (AMD EPYC)."]}}